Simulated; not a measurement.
{"title": "HCl turning OH into H₂O, on bare wurtzite ZnO(10-10) (after 1 HCl)", "sort": "an anion's removal by an acid", "process": "chemical etching, by neutral molecules or atoms in a vacuum, with no ions, light or solvent", "equation": "*Zn + *OH + HCl(g) → *Zn–Cl + H₂O(g)", "notation": "A star marks an atom that is bound to the rest of the solid, a dot a dangling bond, and (g) one molecule or atom in the gas. A cation is written with every halogen that touches it, shared ones included, and without its other anions, so that isn't its valence.", "surface": "bare wurtzite ZnO(10-10). The surface had already been through *Zn + *O + HCl(g) → *Zn–Cl + *O–H. Each earlier step gave the lowest such product that a search found, whatever its barrier.", "molecules": ["HCl, hydrogen chloride"], "series": [{"series": "A molecule parts over two of the surface's atoms (the etchant: HCl; the proton's relay: none; the earlier steps: 1 × HCl on one anion; the atoms to which its halves are drawn: a cation and OH)", "what_changes": "the surface and its site", "here": "bare wurtzite ZnO(10-10); Zn and OH"}, {"series": "A molecule parts over two of the surface's atoms (the etchant: HX; the proton's relay: none; the surface: bare wurtzite ZnO(10-10); the earlier steps: 1 × HX on one O; the atoms to which its halves are drawn: Zn and OH)", "what_changes": "the halogen X", "here": "Cl"}], "method": {"slab": "The slab was cut from the bulk crystal, with 4 bilayers, of which the lowest 2 are held. Its back is bare and relaxed. For this record DFT relaxed all but the 64 held atoms of the slab's 130 (Zn₆₄HO₆₄Cl), in a periodic cell of 12.90 by 10.39 Å at 90° (1.34 nm²) that is 25 Å high. The cell's sides and the held atoms' places were set beforehand, with our DFT code, another plane-wave PAW code.", "dft": "Plane-wave PAW DFT in VASP 6.6.1, with a cutoff of 500 eV, the Γ point alone, Gaussian smearing of 0.01 eV and a dipole correction. Each gas is one molecule in a box, at the same cutoff. The PAW datasets are VASP's Cl_h, H_GW, O_GW_new and Zn_GW, whose projectors are applied in real space on slabs. Structures were converged on r²SCAN+rVV10's own forces, to 0.03 eV/Å unless a doubt says otherwise, by our optimiser, in which a learned potential only chooses the next point. Each energy is then a single point from a fresh start, with its total moment held at a whole number. Where a closed shell on a slab had orbitals that polarise easily, or a narrow gap, a start with opposed moments was tried too, and a triplet if that won, if the gap was narrow or, in r²SCAN+rVV10, if one atom had filled and empty levels close together. A molecule with a small gap was tried at other total moments. Other methods began from r²SCAN+rVV10's moments, and on a slab kept an open shell's total. The lowest state is given, and that search can miss a lower one. The values in HSE06-D3(BJ), rev-vdW-DF2 and RPBE are such single points on r²SCAN+rVV10's structures, and not those methods' own minima or saddles. RPBE has no dispersion term, so can put a state that dispersion binds, as it does a large adsorbed molecule, far too high. Short launches in RPBE start each run, seed its spins, and print the charges of r²SCAN+rVV10's orbitals, which they then hold still. Their energies and forces, of which VASP can warn, aren't used. HSE06's exact exchange is on VASP's coarser grid (PRECFOCK = Fast), which by an estimate puts about 1% of such cases off by 0.02 to 0.05 eV, or over 10% of a small value.", "search": "Paths were searched with the potential PET-MAD (PET-MAD-S 1.6, learned from r²SCAN without spin), with D3(BJ) added. From 5 choices of reacting atoms it relaxed 240 poses with the bonds half made, tried to climb from 9 of them to saddles, and drove the bonds from 78 other starts, and found 0 paths. The choices were of these sorts: over two bonded atoms; over two atoms that aren't bonded. A path, or another reaction altogether, may exist. Beside those counts, a second search from 28 new starts, with another learned potential, offered DFT no further path. The lowest product was also sought by a second search, from new starts.", "zero_point_terms": "They are harmonic, from the vibrations of 16 atoms at and around the reacting bonds, with all the others held. DFT's are from central differences of 0.03 Å, which soften the turning of an X–H, so that a free H₂'s or HF's reads up to about 200i cm⁻¹. "}, "known_errors": ["This sort of step hasn't been checked against measurements. Where 17 saddles from the same search were set against experiments, mostly for small molecules on silicon and metals, r²SCAN+rVV10's energy from the gas was off by 0.38 eV on average (70% of their mean size), and too low in 16. These checks, and any counts of repeated searches, are from calculations in our DFT code, another code. The quickest 26 of 28 steps that were searched afresh in both codes had the same sort of outcome, though in one a search found only a part of the path. Their r²SCAN+rVV10 barriers and other energies differed by a mean 0.018 eV (under 2%), and by at most 0.05 eV but for two reaction energies (0.13 and 0.28 eV), whose searches probably found different products. The other 2 weren't compared.", "In a random 44 steps with a whole barrier, a harder search from another seed moved that by a mean 0.04 eV (3%), and lowered no highest saddle by over 0.05 eV, but in two it found only a barrier 0.3 or 0.5 eV (5 or 48%) higher. Of eight with a partial or stray path, it lowered one by 1.05 eV (75% of those barriers' mean). Of 11 with no barrier, it gave a saddle in one. ", "Energies are electronic ones, extrapolated to no smearing, with no zero-point, thermal or entropy terms and no spin–orbit coupling. They hold for this slab and coverage, and the slab's size wasn't varied for this case.", "A surface that earlier steps prepared may not be in its lowest form. "], "reacting_bonds": {"mechanism_searched": "The molecule's Cl goes to Zn. Its H goes to OH, which leaves as H₂O.", "where_the_product's_search_began": "over two bonded atoms", "bonds_to_form": ["Zn113–Cl131", "O121–H132"], "bonds_to_break": ["Cl131–H132"], "bonds_free_to_break_or_stay": ["O121–Zn97", "O121–Zn99", "O121–Zn113"]}, "outcome": "No path for this step was found, so the barrier is unknown. The search ended thus: “The search with the potential found no path.” The product is the lowest that a separate search with the potential found, relaxed by DFT.", "values": [{"quantity": "barrier", "definition": "No path was found.", "eV": null}, {"quantity": "reaction energy", "definition": "The energy of the products apart less that of the reactants apart. It's negative where the step releases energy.", "eV": {"r²SCAN+rVV10": -0.3, "HSE06-D3(BJ)": -0.42, "rev-vdW-DF2": -0.28, "RPBE": -0.21}, "agreement": "The slab's 3 methods with dispersion agree on the sign, and span 0.14 eV, or 47% of r²SCAN+rVV10's value. RPBE, without dispersion, has the same sign as r²SCAN+rVV10.", "zero_point_term_to_add_eV": {"r²SCAN+rVV10": 0.04}}], "states": {"about": "All of these are r²SCAN+rVV10's, unless a key names another method. An atom's number is its place in the cell, and a bonded neighbour is any atom within about 1.3 times the sum of the covalent radii, which at a saddle can be a mere contact. Stiff vibrations are the harmonic ones above 1300 cm⁻¹, of the atoms around the reacting bonds alone. A slab's gap and edges are those of the whole thin slab at its k-points, surface states and underside included, so they aren't the material's own. Where a molecule has no bound empty level, its LUMO is a state of its box. The dipole is the whole cell's, and is positive where its positive end is on top. Bader's charges are from VASP's smooth valence density, in basins that critic2 found, and in tests lay up to 0.23 e from those of our DFT code (about 6% of Si's, and 10% of H's). ", "in_order": [{"state": "the surface before the step", "is": "a minimum", "lengths_Å": {"O121–Zn97": 2.04, "O121–Zn99": 2.02, "O121–Zn113": 2.08}, "stiff_vibrations_per_cm": [3745], "bonded_neighbours_Å": {"Zn97": "O127 1.87, O89 1.96, O106 1.97, O121 2.04", "Zn99": "O123 1.89, O108 1.96, O91 1.97, O121 2.02", "Zn113": "O107 1.94, O105 1.95, O121 2.08, Cl129 2.29", "O121": "H130 0.97, Zn99 2.02, Zn97 2.04, Zn113 2.08"}, "bader_charges_e": {"Zn97": 1.27, "Zn99": 1.28, "Zn113": 1.26, "O121": -1.31}, "gap_eV": {"r²SCAN+rVV10": 1.25, "HSE06-D3(BJ)": 2.53}, "band_edges_from_the_vacuum_eV": {"r²SCAN+rVV10": {"highest_filled": -6.03, "lowest_empty": -4.78}, "HSE06-D3(BJ)": {"highest_filled": -6.88, "lowest_empty": -4.34}}, "dipole_e_Å": -0.1}, {"state": "the arriving gas", "is": "a molecule of HCl", "lengths_Å": {"Cl131–H132": 1.28}, "stiff_vibrations_per_cm": [2979], "bonded_neighbours_Å": {"Cl131": "H132 1.28", "H132": "Cl131 1.28"}, "bader_charges_e": {"Cl131": -0.3, "H132": 0.3}, "homo_lumo_gap_eV": {"r²SCAN+rVV10": 7.79, "HSE06-D3(BJ)": 8.3}}, {"state": "the surface after the step", "is": "a minimum", "lengths_Å": {"Zn113–Cl131": 2.49}, "bonded_neighbours_Å": {"Zn97": "O127 1.86, O89 1.96, O106 1.97, Cl131 2.37", "Zn99": "O123 1.88, O108 1.95, O91 1.96, Cl131 2.33", "Zn113": "O107 1.95, O105 1.95, Cl129 2.30, Cl131 2.49", "Cl131": "Zn99 2.33, Zn97 2.37, Zn113 2.49"}, "bader_charges_e": {"Zn97": 1.24, "Zn99": 1.24, "Zn113": 1.24, "Cl131": -0.61}, "gap_eV": {"r²SCAN+rVV10": 1.27, "HSE06-D3(BJ)": 2.55}, "band_edges_from_the_vacuum_eV": {"r²SCAN+rVV10": {"highest_filled": -6.21, "lowest_empty": -4.95}, "HSE06-D3(BJ)": {"highest_filled": -7.06, "lowest_empty": -4.51}}, "dipole_e_Å": -0.23, "other_bonds_since_the_reactants": "Zn97–Cl131 and Zn99–Cl131 formed"}, {"state": "the leaving gas", "is": "a molecule of H₂O", "lengths_Å": {"O121–H132": 0.96}, "stiff_vibrations_per_cm": [1631, 3774, 3877], "bonded_neighbours_Å": {"O121": "H132 0.96, H130 0.96", "H132": "O121 0.96"}, "bader_charges_e": {"O121": -1.23, "H132": 0.62}, "homo_lumo_gap_eV": {"r²SCAN+rVV10": 7.2, "HSE06-D3(BJ)": 7.96}}]}, "structures": {"about": "Positions in Å of the reacting groups and the atoms that hold them, with the vacuum along +z. The minima and saddles are r²SCAN+rVV10's. The slab is periodic in its plane, so two bonded atoms may be printed a cell apart.", "the surface before the step": "O89 12.93 4.55 12.50; O91 16.13 4.54 12.56; Zn97 12.82 5.12 14.37; Zn99 16.21 5.18 14.43; O105 12.90 1.96 14.22; O106 12.94 7.09 14.35; O107 16.08 2.00 14.46; O108 16.12 7.14 14.37; Zn113 14.41 2.42 15.36; O121 14.52 4.50 15.30; O123 17.73 4.57 15.37; O127 11.32 4.56 15.34; Cl129 13.04 2.26 17.19; H130 14.44 4.75 16.23", "the surface after the step": "O89 12.93 4.57 12.53; O91 16.12 4.54 12.58; Zn97 12.77 5.13 14.39; Zn99 16.27 5.22 14.42; O105 12.90 1.94 14.23; O106 12.94 7.09 14.34; O107 16.04 1.98 14.50; O108 16.12 7.17 14.36; Zn113 14.37 2.17 15.48; O123 17.78 4.55 15.34; O127 11.29 4.50 15.33; Cl129 12.85 1.92 17.19; Cl131 14.55 4.62 15.87"}, "run_times": ["search for the lowest product with the learned potential PET-MAD and D3(BJ), 2 runs (130 to 132 atoms): 167 to 282 s each on 16 vCPUs (AMD EPYC, Intel Xeon).", "r²SCAN+rVV10 relaxation in VASP, with the learned potential PET-MAD choosing the steps, 8 runs (128 to 130 atoms): 646 to 1,689 s each on 32 vCPUs (AMD EPYC, Intel Xeon).", "r²SCAN+rVV10 single point in VASP, after a rough start in RPBE, 8 runs (128 to 130 atoms): 524 to 920 s each on 32 vCPUs (AMD EPYC, Intel Xeon).", "r²SCAN+rVV10 relaxation of a molecule in VASP, with the learned potential PET-MAD choosing the steps, 2 runs (2 to 3 atoms): 57 to 81 s each on 8 vCPUs (AMD EPYC, Intel Xeon).", "r²SCAN+rVV10 single point of a molecule in VASP, after a rough start in RPBE, 2 runs (2 to 3 atoms): 91 to 93 s each on 8 vCPUs (AMD EPYC).", "relaxations with the learned potential PET-MAD and D3(BJ), 2 runs (129 to 130 atoms): 71 to 149 s each on 8 vCPUs (AMD EPYC, Intel Xeon).", "search for the step's paths with the learned potential PET-MAD and D3(BJ), 2 runs (132 atoms): 3,820 to 3,979 s each on 16 vCPUs (AMD EPYC, Intel Xeon).", "starts for a second search with the learned potential PET-MAD and D3(BJ), 2 runs (132 atoms): 146 to 205 s each on 8 vCPUs (Intel Xeon).", "searches for saddles and their ends with a learned potential, and not DFT, 2 runs (132 atoms): 54 to 79 s each on one shared H100.", "first guesses at the step's saddles with the learned potential PET-MAD and D3(BJ) (132 atoms): 310 s on 16 vCPUs (AMD EPYC).", "relaxations with a learned potential, and not DFT (129 atoms): 22 s on one shared H100.", "checks of the proposed structures with the learned potential PET-MAD and D3(BJ) (132 atoms): 33 s on 8 vCPUs (AMD EPYC).", "rev-vdW-DF2 single point of a molecule in VASP, after a rough start in RPBE, 2 runs (2 to 3 atoms): 40 to 48 s each on 8 vCPUs (AMD EPYC, Intel Xeon).", "RPBE single point of a molecule in VASP, after a rough start in RPBE, 2 runs (2 to 3 atoms): 20 to 26 s each on 8 vCPUs (AMD EPYC, Intel Xeon).", "HSE06-D3(BJ) single point of a molecule in VASP, after a rough start in RPBE, 2 runs (2 to 3 atoms): 32 to 37 s each on 8 vCPUs (AMD EPYC, Intel Xeon).", "rev-vdW-DF2 single point in VASP, after a rough start in RPBE, 2 runs (129 to 130 atoms): 1,224 to 1,230 s each on 16 vCPUs (AMD EPYC).", "RPBE single point in VASP, after a rough start in RPBE, 2 runs (129 to 130 atoms): 456 to 882 s each on 16 vCPUs (AMD EPYC, Intel Xeon).", "HSE06-D3(BJ) single point in VASP, after a rough start in RPBE, 2 runs (129 to 130 atoms): 1,233 to 1,240 s each on 32 vCPUs (AMD EPYC).", "r²SCAN+rVV10 force constants by finite differences in VASP, 2 runs (129 to 130 atoms): 11,008 to 16,297 s each on 32 vCPUs (AMD EPYC).", "r²SCAN+rVV10 force constants by finite differences in VASP, 2 runs (2 to 3 atoms): 359 to 445 s each on 8 vCPUs (AMD EPYC, Intel Xeon)."]}